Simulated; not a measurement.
{"formula": "La5Si2Sb2", "space_group": "Cmce", "property": "magnetic ground state among collinear orders", "method": {"name": "r²SCAN+rVV10", "program": "dft", "known_error": "On metals with no moment on V to Ni or in an f shell in our tests, it told rightly whether a magnet has a net moment or is an antiferromagnet in 4 of 7, gave moments to 7 of 18 that have no magnetic order, and made weak magnets' moments several times too large. Its competing phases and elements may have used any of our builds. Put on one zero, their energies agreed within 0.13 meV per atom in nine of ten, but about one magnetic run in fifty ended in another state."}, "notes": ["The moments are spins alone, and a site's is that within a sphere whose radius is about 0.4 of its atom's shortest bond.", "A label such as La1 counts that element's sites, in the structure's order.", "The values with spin–orbit coupling rest on a further run, with no atom moved and the spins started along c. All the others leave it out.", "The polarisation is averaged over about 0.1 eV.", "r²SCAN+rVV10 can give a metal moments that are too large, or that the real one lacks, and can choose the wrong order."], "caution": "Some of these results are doubtful; see the notes after them.", "structure": {"cell": {"a": 15.954, "b": 8.245, "c": 8.272}, "sites": [["La", "4a", 0, 0, 0], ["La", "16g", 0.1311, 0.1769, 0.3247], ["Si", "8f", 0, 0.1086, 0.6081], ["Sb", "8d", 0.2078, 0, 0]], "relaxed_in": "r²SCAN+rVV10", "starting_structure": "a calculated one from the Alexandria database"}, "values": {"magnetic_order": "ferromagnetic", "kind_of_order_is_decided_in_this_method": true, "net_moment_μB_per_formula_unit": 2.11, "magnetisation_T": 0.09, "site_moments_μB": {"La1": 0.41, "La2": 0.14}, "spin_polarisation_at_fermi_level_percent": 6, "with_spin_orbit": {"sizes_of_spin_moments_μB": {"La": {"from": 0.14, "to": 0.41}}, "net_spin_moment_μB_per_formula_unit": 2.12}, "without_it_on_the_same_k_points": {"sizes_of_spin_moments_μB": {"La": {"from": 0.14, "to": 0.41}}, "net_spin_moment_μB_per_formula_unit": 2.13}, "list_of_orders": [{"order": "parallel spins", "energy_meV_per_magnetic_atom": 0}, {"order": "spins opposed in none of the La1–La1 pairs at 5.84 Å and half at 8.98 Å", "energy_meV_per_magnetic_atom": 7.6}, {"order": "spins opposed in none of the La1–La1 pairs at 5.84 Å and all at 8.98 Å", "energy_meV_per_magnetic_atom": 18.1}, {"order": "spins opposed in half of the La1–La1 pairs at 5.84 Å and half at 8.98 Å", "energy_meV_per_magnetic_atom": 28}, {"order": "spins opposed in all of the La1–La1 pairs at 5.84 Å and all at 8.98 Å (0.2 μB on La)", "energy_meV_per_magnetic_atom": 48}]}, "ground_state": {"method": "r²SCAN+rVV10", "program": "dft", "energy_above_hull_meV_per_atom": 7}, "notes_on_the_results": {"notes": ["By their coarse meshes of k-points, the list's energies can be several meV off.", "This is the lowest state found from nine collinear starts. The list's distances and energies, per magnetic atom, are from rougher runs with fewer k-points, on the structure relaxed from parallel spins. With the two compared states relaxed and with the full k-points, the best other state of short period (spins opposed in none of the pairs at 5.84 Å and all at 8.98 Å) lies 18.4 meV per magnetic atom higher. Most of the moment lies outside the spheres of the atoms that count as magnetic, so these energies aren't couplings between those atoms' spins. An order that turns over less often, as with two layers up and two down, or unevenly, as with one spin in four, lies closer to parallel spins, at +8.3 meV per magnetic atom with the full k-points, but isn't counted as the best other state. The list leaves out further states, from +30 up. The atoms that count as magnetic here are 1/5 of the La.", "It isn't a half-metal: the minority spin has a gap of 0.31 eV, but the Fermi level lies 0.25 eV above it."]}}